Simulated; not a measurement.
{"series": "As in place of Si at the interfaces of WSi2 (C11b)", "what_changes": "the other material or the faces that meet", "about": "These values are gathered from the members' own records, and the series may have further members that aren't given here. A pair of members is compared in the methods that have both. The methods disagree on it if two put it in opposite orders, each by more than any stated margin, and it's otherwise too close to tell if one is within that margin. Signs are counted likewise. A percentage is null where the mean size is within the margin. Agreement between methods doesn't show that they're right.", "quantities": [{"quantity": "segregation energy, in eV: the guest's lowest form at the interface less its lowest in the bulk, so negative where it's bound", "methods_and_checks": ["r²SCAN relaxations, from a learned potential's search, with the other methods as single points on those structures, scaled to their own lattices. They're at 0 K, with one guest in a small periodic cell. A guest is kept to its named sort of site, in the bulk too, though it may prefer another. In our tests on 6 cases at interfaces, twice the area moved the lowest segregation energy by 0.04 eV on average (8% of the mean size, and at most 0.11 eV), and the change in the work of separation by 0.07 eV on average (8% of the mean size, and at most 0.18 eV). Harder searches on other potentials found a form over 0.05 eV lower, in the bulk or at the interface, in none of 20 random cases, and on the faces in 4 of 20. None of those tests had a compound wire or SiO2. The perfect crystal's energy, from which a segregation energy counts, is corrected to a cell of 432 sites, by a method's own change there, or else by that of r²SCAN (or RPBE, for RPBE+D4). In MoSi2 and WSi2 a defect's energy can converge slowly with the cell's size. So a weak binding's sign may differ at a lower coverage. Too few measurements could be compared to pass or fail our segregation energies at interfaces. Against the only one, a loosely measured enthalpy at Al's interface with Al₂O₃, r²SCAN bound the guest too weakly, by 57% of the measured size."], "members": [{"member": "coincidence interface of tetragonal WSi2(110) with N-terminated TiN(111)", "r²SCAN": -1.0, "PBEsol": -0.97, "RPBE": -1.0}, {"member": "coincidence interface of tetragonal WSi2(110) with Si-terminated 3C-SiC(111)", "r²SCAN": -1.35, "PBEsol": -1.21, "RPBE": -1.22}, {"member": "coincidence interface of tetragonal WSi2(110) with Ti-terminated TiN(111)", "r²SCAN": -0.6, "PBEsol": -0.61, "RPBE": -0.58}, {"member": "coincidence interface of tetragonal WSi2(110) with Ta-terminated WC-type TaN(0001)", "r²SCAN": -0.38, "PBEsol": -0.42, "RPBE": -0.41}], "agreement": {"margin": 0.05, "all methods": {"on_each_member's_sign": {"agree": 4, "disagree": 0}, "on_each_pair's_order": {"agree": 6, "disagree": 0}}, "PBEsol against r²SCAN": {"on_each_member's_sign": {"agree": 4, "disagree": 0}, "on_each_pair's_order": {"agree": 6, "disagree": 0}, "mean_difference": 0.03, "mean_absolute_difference_as_percent_of_the_mean_size": 6.6, "mean_absolute_difference_in_changes_between_members_as_percent_of_their_mean_size": 17.5}, "RPBE against r²SCAN": {"on_each_member's_sign": {"agree": 4, "disagree": 0}, "on_each_pair's_order": {"agree": 6, "disagree": 0}, "mean_difference": 0.03, "mean_absolute_difference_as_percent_of_the_mean_size": 5.4, "mean_absolute_difference_in_changes_between_members_as_percent_of_their_mean_size": 15.1}}}, {"quantity": "change in the ideal work of separation, in eV for each guest, when the interface is parted into two free faces, with the guest on the face of the wire", "methods_and_checks": ["r²SCAN relaxations, from a learned potential's search, with the other methods as single points on those structures, scaled to their own lattices. They're at 0 K, with one guest in a small periodic cell. A guest is kept to its named sort of site, in the bulk too, though it may prefer another. In our tests on 6 cases at interfaces, twice the area moved the lowest segregation energy by 0.04 eV on average (8% of the mean size, and at most 0.11 eV), and the change in the work of separation by 0.07 eV on average (8% of the mean size, and at most 0.18 eV). Harder searches on other potentials found a form over 0.05 eV lower, in the bulk or at the interface, in none of 20 random cases, and on the faces in 4 of 20. None of those tests had a compound wire or SiO2. This sort missed its lab check, of the sign of a guest's effect on adhesion. With the guest in the lowest form that counted on either face, r²SCAN (in some cases r²SCAN+rVV10) had the right sign in 12 of 13 cases where it lowers a measured adhesion, and in 6 of 11 where it raises one (3 of 11 before we found values on oxides' faces unsound, and stopped counting them). With the guest kept on the wire's face those were 9 of 13 and 9 of 11. Most of the measurements are loose, and a bare face can be far more reactive than a real one."], "members": [{"member": "coincidence interface of tetragonal WSi2(110) with N-terminated TiN(111)", "note": "So its faces are metastable, and the value of a guest that disturbs them is unsure by up to about 0.8 eV.", "r²SCAN": -1.55, "PBEsol": -1.38, "RPBE": -1.44}, {"member": "coincidence interface of tetragonal WSi2(110) with Si-terminated 3C-SiC(111)", "note": "In r²SCAN, PBEsol and RPBE, on the faces, the cell without the guest is magnetic, and the guest can change its moments. ", "r²SCAN": 0.1, "PBEsol": 0.25, "RPBE": -0.12}, {"member": "coincidence interface of tetragonal WSi2(110) with Ti-terminated TiN(111)", "note": "In r²SCAN, PBEsol and RPBE, on the faces, the cell without the guest is magnetic, and the guest can change its moments. The clean WSi2 parts more easily within itself, so this isn't where the joint would break, and its own atoms may also gain by staying on the other face.", "r²SCAN": -0.66, "PBEsol": -0.34, "RPBE": -0.76}, {"member": "coincidence interface of tetragonal WSi2(110) with Ta-terminated WC-type TaN(0001)", "note": "In r²SCAN, on the faces, the cell without the guest is magnetic, which may be an artefact. The clean WSi2 parts more easily within itself, so this isn't where the joint would break, and its own atoms may also gain by staying on the other face.", "r²SCAN": -0.9, "PBEsol": -0.54, "RPBE": -0.94}], "agreement": {"margin": 0.05, "all methods": {"on_each_member's_sign": {"agree": 3, "disagree": 1}, "on_each_pair's_order": {"agree": 6, "disagree": 0}}, "PBEsol against r²SCAN": {"on_each_member's_sign": {"agree": 4, "disagree": 0}, "on_each_pair's_order": {"agree": 6, "disagree": 0}, "mean_difference": 0.25, "mean_absolute_difference_as_percent_of_the_mean_size": 31.2, "mean_absolute_difference_in_changes_between_members_as_percent_of_their_mean_size": 15.0}, "RPBE against r²SCAN": {"on_each_member's_sign": {"agree": 3, "disagree": 1}, "on_each_pair's_order": {"agree": 6, "disagree": 0}, "mean_difference": -0.0625, "mean_absolute_difference_as_percent_of_the_mean_size": 14.6, "mean_absolute_difference_in_changes_between_members_as_percent_of_their_mean_size": 20.2}}}, {"quantity": "change in the ideal work of separation, in eV for each guest, when the interface is parted into two free faces, with the guest on the face of the other material", "methods_and_checks": ["r²SCAN relaxations, from a learned potential's search, with the other methods as single points on those structures, scaled to their own lattices. They're at 0 K, with one guest in a small periodic cell. A guest is kept to its named sort of site, in the bulk too, though it may prefer another. In our tests on 6 cases at interfaces, twice the area moved the lowest segregation energy by 0.04 eV on average (8% of the mean size, and at most 0.11 eV), and the change in the work of separation by 0.07 eV on average (8% of the mean size, and at most 0.18 eV). Harder searches on other potentials found a form over 0.05 eV lower, in the bulk or at the interface, in none of 20 random cases, and on the faces in 4 of 20. None of those tests had a compound wire or SiO2. This sort missed its lab check, of the sign of a guest's effect on adhesion. With the guest in the lowest form that counted on either face, r²SCAN (in some cases r²SCAN+rVV10) had the right sign in 12 of 13 cases where it lowers a measured adhesion, and in 6 of 11 where it raises one (3 of 11 before we found values on oxides' faces unsound, and stopped counting them). With the guest kept on the wire's face those were 9 of 13 and 9 of 11. Most of the measurements are loose, and a bare face can be far more reactive than a real one."], "members": [{"member": "coincidence interface of tetragonal WSi2(110) with Si-terminated 3C-SiC(111)", "note": "In r²SCAN, PBEsol and RPBE, on the faces, the cell without the guest is magnetic, and the guest can change its moments. ", "r²SCAN": -1.1, "PBEsol": -1.02, "RPBE": -1.46}, {"member": "coincidence interface of tetragonal WSi2(110) with Ti-terminated TiN(111)", "note": "In r²SCAN, PBEsol and RPBE, on the faces, the cell without the guest is magnetic, and the guest can change its moments. The clean WSi2 parts more easily within itself, so this isn't where the joint would break, and its own atoms may also gain by staying on the other face.", "r²SCAN": -1.64, "PBEsol": -1.08, "RPBE": -1.63}, {"member": "coincidence interface of tetragonal WSi2(110) with Ta-terminated WC-type TaN(0001)", "note": "In r²SCAN, on the faces, the cell without the guest is magnetic, which may be an artefact. The clean WSi2 parts more easily within itself, so this isn't where the joint would break, and its own atoms may also gain by staying on the other face.", "r²SCAN": -2.42, "PBEsol": -1.79, "RPBE": -2.34}], "agreement": {"margin": 0.05, "all methods": {"on_each_member's_sign": {"agree": 3, "disagree": 0}, "on_each_pair's_order": {"agree": 3, "disagree": 0}}, "PBEsol against r²SCAN": {"on_each_member's_sign": {"agree": 3, "disagree": 0}, "on_each_pair's_order": {"agree": 3, "disagree": 0}, "mean_difference": 0.423, "mean_absolute_difference_as_percent_of_the_mean_size": 24.6, "mean_absolute_difference_in_changes_between_members_as_percent_of_their_mean_size": 41.7}, "RPBE against r²SCAN": {"on_each_member's_sign": {"agree": 3, "disagree": 0}, "on_each_pair's_order": {"agree": 3, "disagree": 0}, "mean_difference": -0.09, "mean_absolute_difference_as_percent_of_the_mean_size": 8.7, "mean_absolute_difference_in_changes_between_members_as_percent_of_their_mean_size": 33.3}}}]}